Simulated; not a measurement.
{"series": "Knocking Ir, kicked with any ligands of its own, off Ir, along the normal", "what_changes": "the face and its ending, and with them the slab", "about": "These values are gathered from the members' own records, and the series may have further members that aren't given here. A pair of members is compared in the methods that have both. The methods disagree on it if two put it in opposite orders, each by more than any stated margin, and it's otherwise too close to tell if one is within that margin. Signs are counted likewise. A percentage is null where the mean size is within the margin. Agreement between methods doesn't show that they're right.", "quantities": [{"quantity": "the least kick that takes it off, in eV", "methods_and_checks": ["Molecular dynamics in r²SCAN in VASP, on few k-points, with each threshold found to within 3%. Where surfaces are compared, each has one site, chosen for its few bonds to the host, and beside a foreign atom if any is. It needn't be the easiest site. A group's atoms all get the same velocity, and the threshold for a recoil of just one of them could be quite different. A sample was searched again in other functionals. Three thresholds in r²SCAN were checked against electron-beam damage. A threshold's largest part is the energy to free an atom, which was checked by 24 elements' cohesive energies, without zero-point or spin–orbit terms. In r²SCAN those are a mean of 0.36 eV (6%) off, and the differences between elements 0.51 eV (25%), of which 94% have the right sign. The three thresholds meet the marks that were set beforehand, but those differences miss theirs, of 20%, so a comparison between elemental solids is rough."], "members": [{"member": "Ir(111), with a quarter layer of O in fcc hollows (2×2): Ir from atom 49, with 10 bonds to Ir and O", "note": "It probably has to squeeze past another atom.", "r²SCAN": 9.35}, {"member": "bare Ir(100): Ir from atom 64, with 8 bonds to Ir", "r²SCAN": 8.57}, {"member": "bare Ir(111): Ir from atom 48, with 9 bonds to Ir", "r²SCAN": 9.34}]}, {"quantity": "the frozen removal energy, in eV", "methods_and_checks": ["In VASP, on few k-points. The energy to take the kicked atoms far away with every atom frozen, theirs and the slab's, as single points on the r²SCAN structure. The slab and the free atoms are each neutral, and each the lowest that a few starting spins led to. The other methods start from r²SCAN's electronic states, and only rVV10 has long-range dispersion. Nothing relaxes, so it's more than a desorption energy. It can't be measured."], "members": [{"member": "Ir(111), with a quarter layer of O in fcc hollows (2×2): Ir from atom 49, with 10 bonds to Ir and O", "r²SCAN": 8.98, "r²SCAN+rVV10": 9.44, "PBEsol": 10.45, "RPBE": 7.93}, {"member": "bare Ir(100): Ir from atom 64, with 8 bonds to Ir", "r²SCAN": 7.97, "r²SCAN+rVV10": 8.44, "PBEsol": 9.45, "RPBE": 7.18}, {"member": "bare Ir(111): Ir from atom 48, with 9 bonds to Ir", "r²SCAN": 8.94, "r²SCAN+rVV10": 9.4, "PBEsol": 10.39, "RPBE": 8.05}], "agreement": {"margin": 0.1, "all methods": {"on_each_member's_sign": {"agree": 3, "disagree": 0}, "on_each_pair's_order": {"agree": 2, "disagree": 0, "too_close_to_tell": 1}}, "r²SCAN+rVV10 against r²SCAN": {"on_each_member's_sign": {"agree": 3, "disagree": 0}, "on_each_pair's_order": {"agree": 2, "disagree": 0, "too_close_to_tell": 1}, "mean_difference": 0.463, "mean_absolute_difference_as_percent_of_the_mean_size": 5.4, "mean_absolute_difference_in_changes_between_members_as_percent_of_their_mean_size": 1.0}, "PBEsol against r²SCAN": {"on_each_member's_sign": {"agree": 3, "disagree": 0}, "on_each_pair's_order": {"agree": 2, "disagree": 0, "too_close_to_tell": 1}, "mean_difference": 1.47, "mean_absolute_difference_as_percent_of_the_mean_size": 17.0, "mean_absolute_difference_in_changes_between_members_as_percent_of_their_mean_size": 3.0}, "RPBE against r²SCAN": {"on_each_member's_sign": {"agree": 3, "disagree": 0}, "on_each_pair's_order": {"agree": 2, "disagree": 0, "too_close_to_tell": 1}, "mean_difference": -0.91, "mean_absolute_difference_as_percent_of_the_mean_size": 10.5, "mean_absolute_difference_in_changes_between_members_as_percent_of_their_mean_size": 25.7}}}]}